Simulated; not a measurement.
{"formula": "PbS", "space_group": "Fm-3m", "property": "a dopant's or impurity's charge states, levels and formation energy", "of": {"defect": "interstitial Fe"}, "series": ["Guests between the atoms in PbS (Fm-3m)", "Fe between the atoms in different crystals"], "results": {"r²SCAN+rVV10": {"method": {"name": "r²SCAN+rVV10 supercell at one k-point, searched from several starting structures in PBEsol, corrected for its size, and set against HSE06's band edges, with the energies of the states that are stable or nearly so from a larger supercell of 128 atoms at four k-points", "program": "VASP 6.6.1 for the supercells and the alignment of the band edges, and our DFT code for the host's permittivities, gap in HSE06 and competing phases, with our own scripts for the search, the relaxations and the size correction", "known_error": "As it's run here, against 10 measured levels of interstitials (all in Si or Ge), this method was 0.08 eV off on average, or 7% of the gap (18% at worst), where guessing mid-gap is 27% off. Any that it didn't find in the gap (2) count as at its edge. That passed our mark. For impurities of all sorts it missed our pass mark in Ge, since it lacked over a fifth of the levels and it often mistook the change from one guest to another: 29 levels were 24% of the gap off on average, and mostly too high. The tests of the method as it's run here weren't blind: the calculation, and our rules for which values count, were refined after results on those cases had been seen, though nothing was fitted to them. Formation energies were checked only for 8 interstitial 3d metals in Si, and were 0.43 eV (16%) from measured ones on average, and mostly too low.", "formation_energies": "They are VASP's, all lowered by 0.03 eV, which is our DFT code's difference from it on single points at a charge of +2, each with its own elements. That is because VASP's PAW files here are lighter."}, "values": {"host_band_gap_in_HSE06_eV": 0.8, "stable_charges": [3, 2, 1, 0], "further_charges_may_be_stable": true, "transition_levels": [{"charges": "+3/+2", "above_valence_band_eV": 0.15, "below_conduction_band_eV": 0.66}, {"charges": "+2/+1", "above_valence_band_eV": 0.68, "below_conduction_band_eV": 0.12}, {"charges": "+1/0", "above_valence_band_eV": null, "below_conduction_band_eV": null}], "formation_energy_with_fermi_level_at_valence_band_top_eV": {"+3": 0.52, "+2": 0.67, "+1": 1.35, "0": null}, "formation_energy_with_fermi_level_in_mid_gap_eV": 1.47, "growth_for_these_energies": {"favours_the_defect": "most", "chemical_potentials_from_elements_at_0_K_eV": {"Fe": 0.0}, "in_equilibrium_with": ["elemental Fe"]}, "unpaired_electrons": {"+3": 5, "+2": 4, "+1": 3}}, "bader_charges": {"method": "Bader's partition of r²SCAN+rVV10's density in our DFT code, on VASP's structures and spins, in units of e. They are usually much smaller than formal charges.", "by_the_cell's_charge": {"+3": {"guest": 1.12, "nearest_neighbours": [{"element": "S", "count": 4, "mean_charge": -0.99, "in_the_perfect_crystal": -1.06}]}, "+2": {"guest": 0.94, "nearest_neighbours": [{"element": "S", "count": 4, "mean_charge": -1.04, "in_the_perfect_crystal": -1.06}]}, "+1": {"guest": 0.74, "nearest_neighbours": [{"element": "S", "count": 4, "mean_charge": -1.05, "in_the_perfect_crystal": -1.06}]}}}, "second_code": {"method": "Our DFT code repeated the stable states in r²SCAN+rVV10 as single points on VASP's structures and spins, with its own PAW files and its own energies of the elements. It then searched each for a lower electronic state, with the spin free and the atoms held. The structures, the band edges, any change in a larger supercell and any hydrogen-like estimate are taken from the first calculation, so those aren't checked.", "levels_above_valence_band": {"(+3/+2)": {"VASP_eV": 0.15, "dft_eV": 0.15, "difference_as_percent_of_the_gap": 0.4}, "(+2/+1)": {"VASP_eV": 0.68, "dft_eV": 0.69, "difference_as_percent_of_the_gap": 1.0}}, "formation_energy_from_the_elements_in_mid_gap": {"VASP_eV": 1.5, "dft_eV": 1.47, "difference_as_percent": -1.7}, "search_by_charge": {"+3": "It found no state more than 0.05 eV lower.", "+2": "It found no state more than 0.05 eV lower.", "+1": "It found no state more than 0.05 eV lower."}}}, "HSE06": {"method": {"name": "HSE06 supercell at one k-point, with the atoms relaxed from where r²SCAN+rVV10 left them after a search in PBEsol, and corrected for its size, with r²SCAN+rVV10's changes of energy in a larger supercell of 128 atoms at four k-points", "program": "Our DFT code, after the semilocal runs in VASP 6.6.1, with our own scripts for the search, the relaxations and the size correction", "known_error": "As it's run here, against 9 measured levels of interstitials (all in Si or Ge), this method was 0.13 eV off on average, or 12% of the gap (28% at worst), where guessing mid-gap is 26% off. Any that it didn't find in the gap (2) count as at its edge. That missed our pass mark, since it lacked over a fifth of the levels. It gave no value for 1 more. For impurities of all sorts it missed our pass mark in Ge, since it lacked over a fifth of the levels and it often mistook the change from one guest to another: 30 levels were 24% of the gap off on average, and mostly too high. The tests of the method as it's run here weren't blind: the calculation, and our rules for which values count, were refined after results on those cases had been seen, though nothing was fitted to them."}, "values": {"host_band_gap_eV": 0.8, "stable_charges": null, "transition_levels": [{"charges": "+2/+1", "above_valence_band_eV": null, "below_conduction_band_eV": null}, {"charges": "+1/0", "above_valence_band_eV": null, "below_conduction_band_eV": null}]}}, "DD-RSH-CAM": {"method": {"name": "DD-RSH-CAM supercell at one k-point, with the atoms relaxed from where r²SCAN+rVV10 left them after a search in PBEsol, and also from where the other hybrid did, and corrected for its size, with r²SCAN+rVV10's changes of energy in a larger supercell of 128 atoms at four k-points", "program": "Our DFT code, after the semilocal runs in VASP 6.6.1, with our own scripts for the search, the relaxations and the size correction", "known_error": "As it's run here, against 9 measured levels of interstitials (all in Si or Ge), this method was 0.23 eV off on average, or 20% of the gap (54% at worst), and mostly too high, where guessing mid-gap is 26% off. Any that it didn't find in the gap (2) count as at its edge. That missed our pass mark, since it lacked over a fifth of the levels. It gave no value for 1 more. For impurities of all sorts it missed our pass mark in Ge, since it lacked over a fifth of the levels and it often mistook the change from one guest to another: 30 levels were 23% of the gap off on average, and mostly too high. The tests of the method as it's run here weren't blind: the calculation, and our rules for which values count, were refined after results on those cases had been seen, though nothing was fitted to them."}, "values": {"host_band_gap_eV": 0.59, "stable_charges": null, "transition_levels": [{"charges": "+2/+1", "above_valence_band_eV": null, "below_conduction_band_eV": null}, {"charges": "+1/0", "above_valence_band_eV": null, "below_conduction_band_eV": null}]}}}, "agreement": "This defect has settled charges or levels only in r²SCAN+rVV10, so no other functional confirms them.", "formation_energy_from_the_elements_in_mid_gap": {"about": "The guest comes from its element at 0 K, and any atom that it replaces returns to its own, so no compound limits their chemical potentials. The Fermi level is in the middle of HSE06's gap, and each method has its own lowest charge there. The elements have r²SCAN's structures and magnetic orders in each method, but for weak moments and moves worth under 0.05 eV, and any change that r²SCAN found in a larger supercell is added in each. Unless it's noted otherwise, the r²SCAN and rev-vdW-DF2 values are VASP's, shifted by our DFT code's difference from it on single points in r²SCAN. The HSE06 value comes from the same code and supercells as its levels, with no dispersion forces. The rev-vdW-DF2 value comes from single points in VASP on r²SCAN's structures and spins, at each charge within 0.5 eV of the lowest in r²SCAN. HSE06's and rev-vdW-DF2's formation energies haven't been checked against measurements.", "r²SCAN+rVV10": {"program": "VASP, shifted towards our DFT code", "charge": 2, "energy_eV": 1.47}, "HSE06": {"no_value": "It isn't settled in this method."}, "rev-vdW-DF2": {"program": "VASP, shifted towards our DFT code", "charge": 2, "energy_eV": 1.87}, "agreement": {"on_the_sign": "they agree", "spread_eV": 0.4, "spread_as_percent_of_the_mean_size": 24}}, "explaining_quantities": {"about": "These are for the first supercell, and the charges that came out stable, except those whose energy is only an estimate. Each functional relaxes from the last one's structure, and stops once it's predicted to gain under 8 meV more (16 in r²SCAN, after its first step), so distances may be a few hundredths of an Å off its own minimum, or still the last one's. One k-point can split bonds that should be equal, by as much as 6% for a soft centre in a narrow gap, and so a splitting of that size doesn't show a real distortion. A guest's move off its site may be false too. Orbitals are Kohn–Sham ones at the supercell's one k-point, which misses the band edges, and count from that functional's own valence-band top with no correction for the cell's charge, so they aren't transition levels. The nearest atoms needn't all be bonded.", "host_band_edges_on_r²SCAN+rVV10's_structure_with_the_mean_potentials_aligned": {"r²SCAN+rVV10": {"valence_band_top_eV": 0.0, "conduction_band_bottom_eV": 0.6}, "HSE06": {"valence_band_top_eV": -0.15, "conduction_band_bottom_eV": 0.66}}, "host_static_permittivity_in_r²SCAN_principal_values": [217.1, 217.1, 217.1], "r²SCAN+rVV10": {"moments_and_shares": "within VASP's atomic spheres", "by_charge": {"+3": {"nearest_atoms_Å": {"S": [2.29, 2.3, 2.32, 2.32]}, "largest_move_of_a_host_atom_Å": 0.46, "the_cell's_moment_μB": 5, "moment_on_the_guest_μB": 3.56, "highest_filled_orbital": {"eV": -0.43, "percent_on_the_guest": 1}, "lowest_empty_orbital": {"eV": 0.24, "percent_on_the_guest": 83}}, "+2": {"nearest_atoms_Å": {"S": [2.3, 2.33, 2.37, 2.5], "Pb": [2.84]}, "largest_move_of_a_host_atom_Å": 0.46, "the_cell's_moment_μB": 4, "moment_on_the_guest_μB": 3.24, "highest_filled_orbital": {"eV": -0.06, "percent_on_the_guest": 78}, "lowest_empty_orbital": {"eV": 0.72, "percent_on_the_guest": 63}}, "+1": {"nearest_atoms_Å": {"S": [2.26, 2.41, 2.46, 2.65], "Pb": [2.77]}, "largest_move_of_a_host_atom_Å": 0.45, "the_cell's_moment_μB": 3, "moment_on_the_guest_μB": 2.9, "highest_filled_orbital": {"eV": 0.26, "percent_on_the_guest": 66}, "lowest_empty_orbital": {"eV": 0.88, "percent_on_the_guest": 3}}}}, "HSE06": {"moments_and_shares": "Hirshfeld's and Voronoi's, in our DFT code", "by_charge": {"+2": {"is_settled": false, "nearest_atoms_Å": {"S": [2.35, 2.38, 2.41, 2.46], "Pb": [2.89]}, "largest_move_of_a_host_atom_Å": 0.43, "the_cell's_moment_μB": 4, "moment_on_the_guest_μB": 3.4, "highest_filled_orbital": {"eV": -0.46, "percent_on_the_guest": 1}, "lowest_empty_orbital": {"eV": 1.07, "percent_on_the_guest": 3}}}}, "DD-RSH-CAM": {"moments_and_shares": "Hirshfeld's and Voronoi's, in our DFT code", "by_charge": {"+2": {"is_settled": false, "nearest_atoms_Å": {"S": [2.41, 2.43, 2.44, 2.46], "Pb": [2.92, 2.99, 3.0, 3.0]}, "largest_move_of_a_host_atom_Å": 0.44, "the_cell's_moment_μB": 4, "moment_on_the_guest_μB": 3.63, "highest_filled_orbital": {"eV": -0.49, "percent_on_the_guest": 1}, "lowest_empty_orbital": {"eV": 0.86, "percent_on_the_guest": 2}}}}}, "structure": {"host": {"relaxed_in": "r²SCAN+rVV10", "relaxed_by": "our DFT code", "cell": {"a": 5.942}, "sites": [["Pb", "4a", 0, 0, 0], ["S", "4b", 0.5, 0.5, 0.5]], "starting_structure": "a measured one from the Crystallography Open Database"}, "defect_in_r²SCAN+rVV10": {"supercell_vectors_Å": [[8.913, 0.0, -8.913], [0.0, 8.913, -8.913], [8.913, 8.913, 0.0]], "the_16_nearest_atoms_from_the_guest_by_charge_Å": {"+3": [["S", -1.34, -1.28, -1.35], ["S", 1.35, -1.28, 1.35], ["S", 1.34, 1.33, -1.34], ["S", -1.34, 1.34, 1.34], ["Pb", -1.76, -1.75, 1.71], ["Pb", 1.71, -1.75, -1.76], ["Pb", 1.73, 1.77, 1.73], ["Pb", -1.75, 1.75, -1.76], ["Pb", 1.47, -4.46, 1.46], ["Pb", -1.52, 1.49, 4.44], ["Pb", -1.53, 4.46, 1.45], ["Pb", 1.47, -1.49, 4.46], ["Pb", 1.45, 4.46, -1.53], ["Pb", 4.47, -1.49, 1.47], ["Pb", 4.45, 1.5, -1.53], ["Pb", -4.49, 1.51, 1.48]], "+2": [["S", -1.25, -1.23, -1.5], ["S", -1.23, 1.48, 1.32], ["S", 1.56, -1.19, 1.32], ["S", 1.53, 1.35, -1.45], ["Pb", -1.59, -1.71, 1.62], ["Pb", -1.52, 1.82, -1.81], ["Pb", 1.83, -1.57, -1.79], ["Pb", 1.85, 1.82, 1.55], ["S", -4.36, -1.39, 1.4], ["Pb", -4.33, 1.59, 1.38], ["S", -1.32, -1.39, 4.43], ["Pb", -1.37, 1.58, 4.35], ["Pb", 1.62, -4.36, 1.36], ["Pb", 1.62, -1.4, 4.35], ["Pb", -4.35, -1.41, -1.62], ["Pb", -1.38, -4.39, -1.64]], "+1": [["S", -1.18, 1.48, 1.24], ["S", -1.13, -1.37, -1.64], ["S", 1.69, -1.34, 1.18], ["S", 1.66, 1.29, -1.6], ["Pb", -1.51, -1.8, 1.48], ["Pb", 1.9, 1.63, 1.35], ["Pb", -1.38, 1.63, -1.93], ["Pb", 1.81, -1.61, -1.85], ["Pb", -1.26, 1.46, 4.22], ["Pb", -4.25, 1.46, 1.23], ["S", -1.21, -1.5, 4.28], ["S", -4.27, -1.5, 1.27], ["Pb", 1.72, -1.51, 4.18], ["Pb", -1.28, 4.46, 1.21], ["Pb", -4.23, -1.52, -1.76], ["S", -4.27, 1.46, -1.72]]}}}, "notes": {"on all the methods": ["Charges from +4 to 0 were calculated, in a supercell of 54 atoms whose images lie 12.6 Å apart. There, at one mean-value k-point, away from Γ, VASP relaxed 70 defect structures with PBEsol, and then, with r²SCAN+rVV10, the best at each charge that the defect held. A relaxation stops, often at its first step in the second functional, once it is predicted to gain under 4 meV more in the first or 8 meV in the second (16 after its first step), and that gain is counted. One that runs out of steps may have up to 50 meV left. The size correction (after Kumagai and Oba) uses a static permittivity of over 200. Of the structures in PBEsol, 40 began from random places, at charges of +3, +2, +1 and 0. Where PBEsol left other forms near the best there, the lowest few were relaxed in r²SCAN+rVV10 too. Last, three in PBEsol began from the best structure of a nearby charge. That stage, with its finds carried to nearby charges, lowered the first supercell's own state by 0.10 eV at 0. Since the first supercell's size can decide between close structures, three more of them, at charges of +2 and +1, were relaxed in r²SCAN+rVV10 in a larger one too. No clearly lower state came of that.", "Only its likeliest places and some random ones were calculated, so a lower one may have been missed.", "A guest that takes a host atom's site, and leaves that atom between the others, can count as this defect too, but the search often misses such forms. The values aren't compared with those of the two as separate defects, which may cost less.", "Only the nearest neighbours are listed, so longer bonds may be left out.", "Every value leaves out spin–orbit coupling, which in r²SCAN+rVV10 narrows the host's gap by 0.48 eV (82%).", "The host was relaxed with its symmetry kept. On a coarser k-mesh that both codes took, VASP's gap with the supercell's PAW files differs from our DFT code's in HSE06 by +0.011 eV (+1.4%), and in DD-RSH-CAM by +0.051 eV (+8.7%). The conduction-band bottom is set by our DFT code's gap, so depths below it from VASP's cells would change by as much against VASP's own.", "DD-RSH-CAM's share of exact exchange comes from the electronic permittivity in r²SCAN, and wasn't made self-consistent. Fitted to the screening in the random-phase approximation on r²SCAN's bands, its inverse range is 1.22 Å⁻¹.", "Spin–orbit coupling closes the host's gap in r²SCAN, or nearly does, and may invert its bands, so that gap's change may understate how far the edges move.", "The search can still miss a lower structure. In 91 settled defects of a random sample, twelve further random starting structures at each charge that they held lowered the least energy at some Fermi level by over 0.1 eV in 11, in r²SCAN's first supercell. The median of those falls was 0.4 eV (17% of the gap), and the largest 1.9 eV. Counting unstable charges too, 27 of 424 states fell by over 0.1 eV. This record's values include no such further random structures.", "At a charge of 0, the stage with random starts replaced the search's earlier state, for a gain of under 0.5 eV. That earlier state didn't go on to any larger supercell or hybrid, where it could be the lower. ", "To scale any error here, 0.1 eV is 12% of this crystal's gap in HSE06. The tests and other runs of ours that the methods' notes cite mostly used earlier builds of the programs."], "on r²SCAN+rVV10": ["Aligned by the mean electrostatic potential, HSE06's valence-band top lies 0.15 eV below r²SCAN+rVV10's, and its conduction-band bottom 0.06 eV above r²SCAN+rVV10's, whose gap is 0.60 eV with the supercell's settings. Unless it is said below, a deep level stays put while those edges move, so its depth changes by that edge's shift.", "With r²SCAN+rVV10, VASP also relaxed the states that are stable or nearly so in a larger supercell, of 128 atoms whose images lie 16.8 Å apart, and corrected them likewise. That changed their energies by +0.01 eV at +3, +0.02 eV at +2, +0.06 eV at +1 and +0.22 eV at 0. In that cell they and the perfect crystal were last relaxed with four k-points in place of one, which by itself changed their energies by up to 0.04 eV. The results include those changes, while the structures are the first cell's. Any other charge takes the change of the nearest one that was repeated. Counting from the valence-band top, the first cell alone gave (+3/+2) at 0.14 eV; (+2/+1) at 0.64 eV; (+1/0) not settled.", "The level (+1/0) isn't given: a further electron may well be held like the one before it, but this method can't show how deeply. It isn't known whether the defect can turn negative.", "At a charge of +2, with four unpaired electrons and 88% of the atoms' spin on one Fe, it has 4 S at 2.30 to 2.50 Å. At a charge of +1, with three unpaired electrons and 92% of the atoms' spin on one Fe, it has 4 S at 2.26 to 2.65 Å. At a charge of +3, with five unpaired electrons and 80% of the atoms' spin on one Fe, it has 4 S at 2.29 to 2.32 Å.", "Where Fe has a partly filled d or f shell, its levels are less sure, since r²SCAN misplaces such a shell. That near the valence-band top, and at so high a charge, (+3/+2) may not lie in the gap at all, given the error of the correction for the cell's size.", "These further numbers aren't settled. By r²SCAN+rVV10's own states, at +4, +3, +2, +1 and 0, (+1/0) lies 0.23 eV inside the conduction band.", "These numbers aren't settled, and are only for information. With the Fermi level at the valence-band top, the formation energy came out at 2.15 eV or less at a charge of 0. A bound isn't a run's energy, but that of the next charge with a weakly bound carrier added.", "No formation energy is given at a charge of +4, where the spin that lay lowest in PBEsol had some of its charge in a band, so that the one that was kept may be an excited state.", "The level (+3/+2) lies inside r²SCAN's own valence band, and would leave the gap if it moved with that edge to HSE06's.", "The chemical potentials rest on energies at 0 K in r²SCAN+rVV10, by our DFT code, of the elements, the host and any competing phases, each relaxed within its symmetry and searched for lower magnetic states in small cells. Those phases were picked from lists of known and predicted crystals by earlier calculations and learned potentials' estimates, so one may have been missed. Unmeasured cells that seem to be only the host with a little of the guest weren't counted."], "on HSE06": ["Our DFT code then relaxed the perfect cell and six of the defect's structures in HSE06, on the same lattice but without dispersion forces. The perfect cell's atoms hardly moved. The valence-band top is the perfect cell's highest level, moved by HSE06's step from its k-point to the true top, and the gap of 0.8 eV is HSE06's by our DFT code.", "At each structure's end our DFT code searched for a lower electronic state, with the net spin free. The atoms were held in that search, so it can miss a state that is lower only once they have moved. At a charge of +4 it found a state 1.24 eV lower, with a net moment of 4.0 μB, which isn't counted, since a carrier is in a band or a wide orbital there, which gains too much by exchange with itself in so small a cell.", "With r²SCAN+rVV10, VASP also relaxed the states that are stable or nearly so in a larger supercell, of 128 atoms whose images lie 16.8 Å apart, and corrected them likewise. That changed their energies by +0.01 eV at +3, +0.02 eV at +2, +0.06 eV at +1 and +0.22 eV at 0. In that cell they and the perfect crystal were last relaxed with four k-points in place of one, which by itself changed their energies by up to 0.04 eV. HSE06 wasn't run in that cell, and its energies at those charges are given the same changes. Any other charge takes the change of the nearest one that was repeated.", "As the Fermi level rises through the gap, the defect's charge seems to go from +2 to +1, then 0. (+2/+1) isn't settled: at a charge of +1, a further electron may well be held like the one before it, but this method can't show by how much. (+1/0) isn't settled: at a charge of +1, a further electron may well be held like the one before it, but this method can't show by how much. It isn't known whether the defect can turn negative.", "Counting from the valence-band top, the study from r²SCAN+rVV10's energies, in the same gap, has (+3/+2) at 0.15 eV; (+2/+1) at 0.68 eV; (+1/0) not settled.", "At a charge of +2, with four unpaired electrons and 85% of the atoms' spin on one Fe, it has 4 S at 2.35 to 2.46 Å.", "The defect's own relaxation in HSE06 gained 0.07 eV at +4, 0.01 eV at +3, 0.04 eV at +2, 0.03 eV at +1 and 0.05 eV at 0.", "Where Fe has a partly filled d or f shell, its levels are less sure, since its starting structures and spins come from semilocal functionals, and a hybrid too can misplace such a shell.", "These further numbers aren't settled. By HSE06's own states, at +4, +3, +2, +1 and 0, (+2/+1) lies 0.11 eV inside the conduction band, and (+1/0) lies 0.30 eV inside the conduction band. The energy of so spread an electron depends on the cell. At its one k-point, the perfect crystal's lowest empty level lies 0.35 eV above the conduction-band bottom, and the electron gains up to 0.09 eV by exchange with itself."], "on DD-RSH-CAM": ["Our DFT code then relaxed the perfect cell and seven of the defect's structures in DD-RSH-CAM, on the same lattice but without dispersion forces. The perfect cell's atoms hardly moved. The valence-band top is the perfect cell's highest level, moved by DD-RSH-CAM's step from its k-point to the true top, and the gap of 0.6 eV is DD-RSH-CAM's by our DFT code. DD-RSH-CAM's share of exact exchange falls from 100% at short range to 7% at long range, which is the inverse of the crystal's electronic permittivity, and is half way between at 0.4 Å.", "At each structure's end our DFT code searched for a lower electronic state, with the net spin free. The atoms were held in that search, so it can miss a state that is lower only once they have moved. At a charge of 0 the state that counts is that search's, with four unpaired electrons, and lies 0.21 eV below the state with two unpaired electrons from which the search began, which is part of its gain on relaxing.", "At a charge of +1 the defect was also relaxed from the structure and spin that it has in HSE06, which gave no clearly lower state that it holds tightly.", "With r²SCAN+rVV10, VASP also relaxed the states that are stable or nearly so in a larger supercell, of 128 atoms whose images lie 16.8 Å apart, and corrected them likewise. That changed their energies by +0.01 eV at +3, +0.02 eV at +2, +0.06 eV at +1 and +0.22 eV at 0. In that cell they and the perfect crystal were last relaxed with four k-points in place of one, which by itself changed their energies by up to 0.04 eV. DD-RSH-CAM wasn't run in that cell, and its energies at those charges are given the same changes. Any other charge takes the change of the nearest one that was repeated.", "As the Fermi level rises through the gap, the defect's charge seems to go from +2 to +1, then 0. (+2/+1) isn't settled: at a charge of +1, a further electron may well be held like the one before it, but this method can't show by how much. (+1/0) isn't settled: at a charge of +1, a further electron may well be held like the one before it, but this method can't show by how much. It isn't known whether the defect can turn negative.", "Counting from the valence-band top, the study from r²SCAN+rVV10's energies, in HSE06's gap of 0.8 eV, has (+3/+2) at 0.15 eV; (+2/+1) at 0.68 eV; (+1/0) not settled. That puts (+3/+2) 0.66 eV and (+2/+1) 0.12 eV below HSE06's conduction-band bottom.", "At a charge of +2, with four unpaired electrons and 91% of the atoms' spin on one Fe, it has 4 S at 2.41 to 2.46 Å and 1 Pb at 2.92 Å.", "In DD-RSH-CAM some of the charge is in a band at a charge of +4, so that state is left out.", "The defect's own relaxation in DD-RSH-CAM gained 0.02 eV at +3, 0.11 eV at +2, 0.34 eV at +1 and 0.48 eV at 0.", "Where Fe has a partly filled d or f shell, its levels are less sure, since its starting structures and spins come from semilocal functionals, and a hybrid too can misplace such a shell.", "These further numbers aren't settled. By DD-RSH-CAM's own states, at +4, +3, +2, +1 and 0, (+2/+1) lies 0.11 eV inside the conduction band, and (+1/0) lies 0.36 eV inside the conduction band. The energy of so spread an electron depends on the cell. At its one k-point, the perfect crystal's lowest empty level lies 0.37 eV above the conduction-band bottom, and the electron gains up to 0.12 eV by exchange with itself."]}, "run_times": ["HSE06 single point, with a search for lower states, in our DFT code (54 atoms): 231 s on 8 vCPUs (AMD EPYC).", "HSE06 relaxation, with a search for lower states, in our DFT code, 7 runs (54 to 55 atoms): 129 to 1,900 s each on 8 vCPUs (AMD EPYC, Intel Xeon).", "HSE06 band edges of the host in our DFT code (2 atoms): 14 s on 16 vCPUs (Intel Xeon).", "DD-RSH-CAM single point, with a search for lower states, in our DFT code (54 atoms): 337 s on 8 vCPUs (Intel Xeon).", "DD-RSH-CAM relaxation, with a search for lower states, in our DFT code, 8 runs (54 to 55 atoms): 264 to 15,401 s each on 8 vCPUs (AMD EPYC, Intel Xeon).", "DD-RSH-CAM band edges of the host in our DFT code (2 atoms): 18 s on 16 vCPUs (Intel Xeon).", "HSE06 single point of a reference in our DFT code (1 atoms): 43 s on 8 vCPUs (AMD EPYC).", "r²SCAN+rVV10 single point, with a search for lower states, in our DFT code, 4 runs (54 to 55 atoms): 73 to 394 s each on 8 vCPUs (AMD EPYC, Intel Xeon).", "r²SCAN+rVV10 single point of a reference in our DFT code (1 atoms): 4 s on 8 vCPUs (AMD EPYC)."]}